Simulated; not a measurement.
{"formula": "Sc5Cr2C7", "space_group": "Cmmm", "property": "altermagnetism and spin splitting", "method": {"name": "r²SCAN", "program": "dft", "known_error": "Its classing of a given order agreed with a second analysis for all 137 antiferromagnets in our tests, so it is as sure as the calculated order and structure."}, "notes": ["In the calculated order, spins are opposed in all of the Cr–Cr pairs at 3.20 Å and in none at 3.92 Å. The real crystal's pattern can be another.", "The remaining notes are on the crystal's structure and ground state.", "r²SCAN puts the magnetic metals Cr, Fe and Co too low in energy beside many of their compounds, so one that has been made can seem unstable, most of all where that element is among its competing phases.", "r²SCAN can give a metal moments that are too large, or that the real one lacks, and can choose the wrong order."], "values": {"is_altermagnet": false, "largest_spin_moment_within_a_sphere_μB": 0.9}, "structure": {"cell": {"a": 7.55, "b": 13.61, "c": 3.2}, "sites": [["Sc", "2a", 0, 0, 0], ["Sc", "8q", 0.2097, 0.3703, 0.5], ["Cr", "4i", 0, 0.2119, 0], ["C", "2b", 0.5, 0, 0], ["C", "4e", 0.25, 0.25, 0], ["C", "4g", 0.3225, 0, 0], ["C", "4j", 0, 0.1226, 0.5]], "relaxed_in": "r²SCAN", "starting_structure": "a guess, made by putting other elements into another crystal's structure, and relaxing or resizing it with learned potentials"}, "ground_state": {"method": "r²SCAN", "program": "dft", "energy_above_hull_meV_per_atom": 19, "magnetic_order": "antiferromagnetic"}, "notes_on_the_results": {"notes": ["It isn't an altermagnet, since a translation takes one spin's atoms to the other's, which makes the two spins' bands the same at every k-point. None of the orders that were searched is one."]}}